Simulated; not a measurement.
{"formula": "ScMnP", "space_group": "P-62m", "property": "magnetic ordering temperature, exchange couplings and magnons", "method": {"name": "r²SCAN linear response, with a classical Monte Carlo", "program": "The DFT code and UppASD 6.0.2"}, "notes": ["The spins are turned slightly, with all the electrons free to relax, and the energy is mapped on E = −Σ J e·e over pairs of unit vectors, so a positive J favours parallel spins.", "The Curie–Weiss temperature is much rougher than an ordering temperature, and can have the wrong sign where couplings compete.", "A coupling's neighbours are the number of such pairs that an atom of its first site has, on average.", "The remaining notes are on the crystal's structure and ground state.", "r²SCAN can give a metal moments that are too large, or that the real one lacks, and can choose the wrong order.", "r²SCAN's large moments on Mn made several metals' volumes over 5% too large in our tests."], "caution": "Some of these results are doubtful; see the notes after them.", "structure": {"cell": {"a": 6.574, "c": 3.694}, "sites": [["Sc", "3f", 0.4067, 0, 0], ["Mn", "3g", 0.7558, 0, 0.5], ["P", "1a", 0, 0, 0], ["P", "2d", "1/3", "2/3", 0.5]], "relaxed_in": "r²SCAN", "starting_structure": "a calculated one from the Alexandria database"}, "values": {"curie_temperature_K": 725, "mean_field_temperature_K": 1090, "curie_weiss_temperature_K": 1090, "model_keeps_the_order": true, "magnon_bandwidth_meV": 382, "spin_wave_stiffness_meV_Å2": 464, "exchange_stiffness_pJ_per_m": 12, "mean_spins_with_what_they_induce_μB": {"Mn": 2.9}, "chief_couplings": [{"pair": "Mn–Mn", "distance_Å": 2.78, "neighbours": 2, "J_meV": 66.3}, {"pair": "Mn–Mn", "distance_Å": 3.69, "neighbours": 2, "J_meV": 63.2}, {"pair": "Mn–Mn", "distance_Å": 4.39, "neighbours": 4, "J_meV": -6.7}, {"pair": "Mn–Mn", "distance_Å": 4.62, "neighbours": 4, "J_meV": -5.6}, {"pair": "Mn–Mn", "distance_Å": 5.74, "neighbours": 8, "J_meV": 8.4}, {"pair": "Mn–Mn", "distance_Å": 7.54, "neighbours": 4, "J_meV": -3.4}, {"pair": "Mn–Mn", "distance_Å": 7.54, "neighbours": 8, "J_meV": 3.3}]}, "ground_state": {"method": "r²SCAN", "program": "dft", "energy_above_hull_meV_per_atom": 24, "magnetic_order": "ferromagnetic"}, "notes_on_the_results": {"notes": ["In this calculation it is a metal. The moment on Sc (0.34 μB) counts as induced, and not as a spin. Induced moments are by Hirshfeld's partitioning.", "All of one atom's couplings add up to: Mn +282 meV. The model fades them out between 12 and 24 Å, and each sum is of the faded ones, though the chief couplings are given whole.", "In the model this order is stable against every small turn, so no spiral, canting or other order lies lower.", "The magnons are from linear spin-wave theory without anisotropy. The higher magnons would be broadened by the electrons' spin flips.", "The response is on a k-mesh of 832 points, with a smearing of 0.1 eV.", "A metal's distant couplings converge slowly. In our test on 142 metals of up to 16 atoms, by the force theorem, a k-mesh 1.5 times as fine, with the couplings faded out by 36 Å, changed the mean-field temperature by a median 1%. It changed those stiffnesses and magnon speeds that we would give as values by a median 3%, and one in ten by over 14%, and it reversed the order's stability against small turns in 9 of the metals."]}, "run_times": {"this_property": ["r²SCAN single point (9 atoms, 128 k-points, spin-polarised, light settings): 5 s on 4 vCPUs (AMD EPYC).", "r²SCAN single point with exchange couplings (9 atoms, 832 k-points, spin-polarised): 13 min on 8 vCPUs (Intel Xeon).", "UppASD, classical Heisenberg Monte Carlo temperature scan with the model's ground state and spin waves (3 spins and 1,905 couplings per cell, supercells of some thousands of spins): 5.0 min on 4 vCPUs (AMD EPYC).", "Together these used 2.1 vCPU-hours."]}}